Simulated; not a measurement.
{"formula": "PaP2O6F2", "space_group": "P-3m1", "property": "refractive index and optical absorption", "method": {"name": "r²SCAN+rVV10 by independent particles, moved to HSE06's gap, without excitons, local fields, phonons or spin–orbit coupling", "program": "dft", "known_error": "We have no test on magnets, and in our tests on 54 other crystals with direct gaps over 1.2 eV, it missed the refractive index measured below the gap by 3% on average."}, "notes": ["Spin–orbit coupling, which is left out, splits a partly filled f shell, and may change the gap and this spectrum markedly.", "The onsets share the error of HSE06's gap. We have no test on such magnets, and in our tests on four magnetic dioxides of actinides HSE06 missed the measured gap by 0.3 eV on average.", "The remaining notes are on the crystal's structure and ground state.", "Few compounds of Pa have been made, so a missing competing phase is likelier than usual.", "A partly filled 5f shell has several states in r²SCAN, and a calculation can end in one that is up to 0.1 eV per atom above the lowest, with another gap and another ranking of the magnetic orders.", "r²SCAN puts the filled 5f levels of protactinium too high and the empty ones too low, so the real gap may be much wider than r²SCAN's, as it was by 1.5 to 2 eV in our tests of three dioxides.", "With spin–orbit coupling a gap in r²SCAN+rVV10 is usually too narrow, so it needn't be nearer the real one than the gap without.", "r²SCAN+rVV10 can choose the wrong magnetic order, or give one to a crystal that really has none."], "caution": "Some of these results are doubtful; see the notes after them.", "values": {"refractive_index_at_long_wavelengths": 1.61, "electronic_permittivity": 2.6, "refractive_index_at_589_nm": 1.63, "refractive_index_at_589_nm_by_polarisation": {"across c": 1.65, "along c": 1.58}, "birefringence_at_long_wavelengths": 0.061, "birefringence_at_589_nm": 0.063, "abbe_number": 66, "onset_of_direct_absorption_at_1_per_μm_eV": 3.92, "onset_above_band_gap_eV": 0.35, "onset_of_direct_absorption_at_10_per_μm_eV": 7.73, "direct_absorption_at_589_nm_per_μm": 0, "efficiency_of_an_ideal_solar_cell_0.5_μm_thick_by_direct_absorption_percent": 0.2}, "structure": {"cell": {"a": 5.823, "c": 5.169}, "sites": [["Pa", "1a", 0, 0, 0], ["P", "2d", "1/3", "2/3", 0.3136], ["O", "6i", 0.1886, 0.8114, 0.2369], ["F", "2d", "1/3", "2/3", 0.6146]], "relaxed_in": "r²SCAN+rVV10", "starting_structure": "a calculated one, made by putting other elements into a structure from the Materials Project or the Crystallography Open Database and relaxing it with the learned potential PET-OMat"}, "ground_state": {"method": "r²SCAN+rVV10", "program": "dft", "energy_above_hull_meV_per_atom": 12, "magnetic_order": "ferromagnetic", "kind_of_order_is_decided_in_this_method": false}, "notes_on_the_results": {"notes": ["Every transition is moved up by 2.18 eV, which makes the least direct gap 3.60 eV, as in HSE06. The band gap in HSE06 is 3.57 eV, and without phonons nothing is absorbed between the two.", "The transition across r²SCAN+rVV10's least direct gap, at M, is forbidden or nearly so: its Kane energy 2|p|²/m is under 0.01 eV. No transition at that point up to 3.0 eV higher has a mean Kane energy of 1 eV.", "Direct absorption that is under 1 per μm, but can still matter in a thick piece, begins at the least direct gap of 3.60 eV.", "Some polarisation reaches 1 per μm at 3.82 eV, but from 4.05 to 4.60 eV none does, and only at 5.65 eV do they all. By axis, it is first reached at 5.65 eV across c and 3.82 eV along c. In between, the strongest absorption falls back to 0.00 per μm, at 4.28 eV.", "Up to 11 eV, the mean ε₂, smoothed by 0.1 eV, has peaks of 0.28 at 5.9 eV, 1.6 at 8.1 eV and 2.5 at 10.4 eV.", "The shift exceeds the gap that it corrects, so the strength of the absorption near the edge is uncertain. Where that absorption is strong, the index is uncertain too, even at long wavelengths. In a magnet one shift for all transitions is crude, and those within an ion's own shell, which colour many such crystals, are missing. Local fields would lower the index and the absorption most for light polarised perpendicular to its layers. In our tests on four layered semiconductors, that index less the one within the layers was 0.2 to 0.6 too high, so a large birefringence may be half the real one, and a small one many times too small or of the wrong sign. With Pa, spin–orbit coupling could lower the edge by anything from almost nothing to about 1.2 eV, and no value from this spectrum is corrected for that. If p, d or f levels of Pa form a band edge, spin–orbit coupling mixes them, which can brighten a weak or forbidden transition, though not one that parity forbids, and can shrink the spread between polarisations. r²SCAN+rVV10 misplaces the f levels of Pa, so the transitions from or to them are unreliable.", "A weaker band lies below the main absorption, and the onset at 1 per μm may be either's.", "The remaining notes are on the crystal's structure and ground state.", "The crystal's relaxation moved far from the starting structure.", "The ground state's moments on protactinium are the spins alone, without the orbital moments that spin–orbit coupling brings. The real moments on protactinium, and their order, may be quite different, or they may vanish.", "The magnetic order is undecided, since the lowest states are too close to rank with confidence.", "The gap depends on the order: in r²SCAN+rVV10 and on the same k-points, another state, with opposed spins and no net moment, has a gap that is 0.09 eV wider."]}, "run_times": {"this_property": ["HSE06 single point with band energies, 2 runs (11 atoms, 48 k-points, bands at 1 k-point, spin-polarised): 31 to 41 s each on 16 vCPUs (AMD EPYC).", "PBEsol+U single point, 2 runs (11 atoms, 18 k-points, spin-polarised): 5 s each on 4 vCPUs (AMD EPYC).", "PBEsol+U search for the lowest filling of the orbitals (11 atoms, 18 k-points, spin-polarised, light settings): 11 s on 4 vCPUs (AMD EPYC).", "r²SCAN+rVV10 single point with independent-particle optics, 2 runs (11 atoms, 384 k-points, spin-polarised): 25 s (1 k-point for the optics, 27 empty bands) and 1.7 min (46 empty bands, k·p interpolation between the k-points) on 16 vCPUs (AMD EPYC).", "Together these used 55 vCPU-minutes."]}}